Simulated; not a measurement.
{"subject": "Diffusion of one Re adatom on Ge(100)-(2×1), with one H on each dimer atom", "series": ["Adatoms on Ge(100)-(2×1), with one H on each dimer atom, in which the adatom changes"], "substrate": "The cell has Ge₅₆H₂₄ and one adatom, in 11.31 × 11.31 Å at 90°, and is 26.2 Å high. The slab was cut from the bulk crystal, with 7 atomic layers and an H-capped back. The lowest 2 layers and their H are held. Its lattice constants are r²SCAN+rVV10's. The clean slab was relaxed in each semilocal method, also from one random shake, which found nothing lower by over 0.02 eV.", "method": {"r²SCAN+rVV10": "Plane-wave PAW in the DFT code, with a cutoff of 510 eV (the middle of a smooth one), 2 × 2 k-points shifted off Γ, Gaussian smearing of 0.01 eV extrapolated to zero, and a dipole correction. Spin is collinear, with a free moment. Each site and saddle is converged to 0.03 eV/Å on DFT's own forces, and each saddle's DFT curvature along its path is negative or nearly zero, unless a doubt says otherwise. Forces had an SCF tolerance of 1e-6 eV an atom, which is looser than the default. Each energy had the default, and the program's search for lower electronic states.", "rev-vdW-DF2": "Converged in the same way in the same cell, with a cutoff of 510 eV. Its points began at r²SCAN+rVV10's, and it had no search of its own for other sites or paths.", "PBEsol": "Converged in the same way in the same cell, with a cutoff of 510 eV. Its points began at r²SCAN+rVV10's, and it had no search of its own for other sites or paths.", "HSE06+D3(BJ)": "Single points on r²SCAN+rVV10's structures, at 510 eV, with the search for lower electronic states. D3 has its published weights, under which its coefficients can jump along a path, so the barriers are HSE06's without it. Only each route's highest saddle was repeated.", "search": "The learned potential PET-MAD-S v1.6.0 and then PET-OMat-S v1.0.0, corrected to this case's 538 r²SCAN+rVV10 points, proposed the structures. From 16 unlike places it found 23 sites and traced 99 paths between sites. Exchange with the surface's atoms isn't covered. Every energy here is DFT's, but which sites a saddle joins, and the stability of each point in other directions, rest on that corrected potential. Two uncorrected potentials also relaxed starts on and between the surface's caps. DFT tried 2 proposals of theirs, which gave no site under the lowest until then. Routes that stop at a minimum beneath the surface weren't sought.", "left_out": "The energies have no zero-point or thermal part, and no spin–orbit coupling. The cell is neutral, and the surface has no defects but those named."}, "known_errors": ["Against 87 measured barriers on flat faces, mostly of metals, r²SCAN+rVV10's median error is 26% (0.08 eV), more often too high than too low, which misses our mark of 20%. Between cases that share an adatom or a substrate and differ by over 0.1 eV, it has the right order in 169 of 186 pairs, with a mean error of 47% of the mean difference. The measurements have errors too, and those of different laboratories sometimes differ severalfold. Only 9 of them aren't on metals (Ge(001), Si(001), TiO2(110), graphene), and there the median error is 31% (0.09 eV), or 26% in PBEsol.", "Against 26 measured adsorption energies of metal atoms, nearly all on metals, r²SCAN+rVV10's median error is 26% (0.53 eV; always guessing the measured median gives 15%), and it binds too strongly in 21. That misses our mark of 10%.", "A harder search from other starts, begun on another potential, was made for 19 random cases of this sort (4 slower ones, on the less symmetric faces above all, had not ended, and may do worse). It changed 1 of 18 barriers by over 0.03 eV (+0.12 eV), and 3 more had a value in only one of the searches. Rearranged structures are only met by chance, and it met one over 0.1 eV below the usual search's lowest in 4 of those cases. In one its lowest site was 0.1 eV (3%) lower.", "Thicker or wider slabs of this sort weren't tried with an adatom."], "meanings": "An adsorption energy is from the clean slab and the free atom, and is negative where the atom binds. A barrier for hopping is the highest saddle on the lowest route that was found from the adatom's lowest site to a copy of it, less that site's energy. A structure counts as rearranged, and not as a site, if an atom of the slab has left its place, or if the adatom lies over 2 Å below where it would touch the slab from above (by covalent radii). Hydrogen isn't counted in that height, and at a site the hydrogens may have turned, and one may have left its atom, by up to 4.2 Å.", "doubts": ["Some of these results are doubtful; see the notes after them."], "energies_eV": {"barrier for hopping, in the easiest direction": {"r²SCAN+rVV10": 1.349, "rev-vdW-DF2": 1.554, "HSE06": 1.326}, "barrier for hopping, in any other direction": {"r²SCAN+rVV10": 1.458, "rev-vdW-DF2": 1.555, "PBEsol": 1.754, "HSE06": 1.545}, "adsorption energy": {"r²SCAN+rVV10": -4.122, "rev-vdW-DF2": -4.702, "PBEsol": -5.36, "HSE06+D3(BJ)": -3.731}, "adsorption energy in the rearranged structure": {"r²SCAN+rVV10": -4.789}}, "not_found": ["PBEsol lacks a value where it didn't converge on such a point near the leading method's."], "agreement_between_methods": ["The barrier for hopping spans 0.228 eV among these 3 methods, or 16% of their mean size.", "The adsorption energy spans 1.629 eV among these 4 methods, or 36% of their mean size.", "In rev-vdW-DF2 the saddle that is given here for another direction is the lower one, so there it gives the easiest direction's barrier.", "They agree on the sign of each energy that more than one of them gives."], "routes_in_r²SCAN+rVV10": {"barrier for hopping, in the easiest direction": "The route runs along the dimer rows. On the corrected potential the route has 4 moves, of 0.1, 2.0, 3.9 and 2.0 Å, and advances by (-2.8, -2.8) Å. A move of under 0.3 Å is the surface's own rearrangement, such as a dimer's flip.", "barrier for hopping, in any other direction": "The route runs across the dimer rows. On the corrected potential the route has 16 moves, of 0.3, 0.2, 0.2, 0.2, 0.3, 1.9, 0.2, 1.3, 0.9, 0.5, 0.3, 0.5, 0.9, 1.3, 0.2 and 1.9 Å, and advances by (5.7, -5.7) Å. A move of under 0.3 Å is the surface's own rearrangement, such as a dimer's flip. At its highest saddle it is mostly the surface's atoms that move."}, "sites_and_saddles_in_r²SCAN+rVV10": {"lowest site": {"nearest_neighbours_A": "1 H at 1.67, 1 Ge at 2.27, 1 Ge at 2.42, 1 Ge at 2.43, 1 Ge at 2.55, 1 Ge at 2.72", "height_over_the_clean_slab's_outermost_atom_A": -1.56, "most_displaced_atom_of_the_slab": "H, by 3.01 Å, with its neighbours 1 Re at 1.67 Å", "adatom's_Bader_charge_e": 0.09, "adatom's_Hirshfeld_moment_muB": 0.53, "cell's_moment_muB": 1.0, "highest_filled_and_lowest_empty_level_at_the_sampled_k_points_from_the_vacuum_eV": {"r²SCAN+rVV10": [-4.83, -4.38], "HSE06+D3(BJ)": [-4.99, -4.13]}, "atoms_around_the_adatom_A": "Re 0.00 0.00 0.00; H -0.01 0.04 1.67; Ge -1.33 1.18 -1.41; Ge 1.07 2.10 0.56; Ge -2.04 -1.19 0.58; Ge 1.55 -1.79 -0.96; Ge 0.29 -0.35 -2.68; Ge 2.73 0.13 0.25; Ge -0.05 -2.93 0.72; H -2.69 -1.16 1.97; H 1.32 2.63 1.98; H 3.26 -0.36 1.60"}, "saddle of the hop in the easiest direction": {"energy_over_the_lowest_site_eV": 1.349, "nearest_neighbours_A": "1 H at 1.64, 1 Ge at 2.41, 2 Ge at 2.45", "height_over_the_clean_slab's_outermost_atom_A": -0.51, "most_displaced_atom_of_the_slab": "H, by 2.58 Å, with its neighbours 1 Re at 1.64 Å", "adatom's_Bader_charge_e": 0.35, "adatom's_Hirshfeld_moment_muB": 2.29, "cell's_moment_muB": 3.0, "highest_filled_and_lowest_empty_level_at_the_sampled_k_points_from_the_vacuum_eV": {"r²SCAN+rVV10": [-4.85, -4.08], "HSE06+D3(BJ)": [-5.03, -3.69]}, "adatom's_rough_share_of_the_motion_along_the_path": 0.33, "atoms_around_the_adatom_A": "Re 0.00 0.00 0.00; H -1.21 0.79 0.80; Ge -0.18 0.72 -2.29; Ge -1.51 -1.90 -0.34; Ge 1.65 1.72 -0.58; Ge 3.24 -0.33 -0.87; Ge 0.51 -3.34 -0.85; H -2.12 -2.68 0.86; Ge 2.29 -2.22 -2.13; H 3.74 -0.79 0.52; Ge 0.98 -0.91 -3.72; H 1.08 -3.89 0.48"}, "saddle of the hop in another direction": {"energy_over_the_lowest_site_eV": 1.458, "nearest_neighbours_A": "1 H at 1.70, 1 Ge at 2.30, 1 Ge at 2.44, 1 Ge at 2.55", "height_over_the_clean_slab's_outermost_atom_A": -1.79, "most_displaced_atom_of_the_slab": "H, by 2.81 Å, with its neighbours 1 Re at 1.70 Å", "adatom's_Bader_charge_e": 0.21, "adatom's_Hirshfeld_moment_muB": 0.92, "cell's_moment_muB": 1.0, "highest_filled_and_lowest_empty_level_at_the_sampled_k_points_from_the_vacuum_eV": {"r²SCAN+rVV10": [-5.0, -4.43], "HSE06+D3(BJ)": [-5.19, -4.24]}, "adatom's_rough_share_of_the_motion_along_the_path": 0.02, "atoms_around_the_adatom_A": "Re 0.00 0.00 0.00; H -0.27 0.53 1.59; Ge 1.75 -0.87 -1.22; Ge -0.49 0.51 -2.34; Ge -0.10 -2.50 0.49; Ge -1.85 1.99 -0.54; Ge 2.67 0.23 0.88; H -0.48 -2.78 1.97; Ge -3.92 1.10 0.48; Ge -1.82 -3.66 -0.88; H -3.66 0.67 1.93"}, "rearranged structure": {"energy_over_the_lowest_site_eV": -0.667, "place": "beneath the surface", "nearest_neighbours_A": "2 H at 1.65, 2 Ge at 2.48, 4 Ge at 2.76, 1 Ge at 2.93, 1 Ge at 2.94", "height_over_the_clean_slab's_outermost_atom_A": -2.02, "most_displaced_atom_of_the_slab": "H, by 2.25 Å, with its neighbours 1 Re at 1.65 Å", "adatom's_Bader_charge_e": 0.19, "adatom's_Hirshfeld_moment_muB": 0.41, "cell's_moment_muB": 1.0, "highest_filled_and_lowest_empty_level_at_the_sampled_k_points_from_the_vacuum_eV": {"r²SCAN+rVV10": [-4.52, -4.05]}, "atoms_around_the_adatom_A": "Re 0.00 0.00 0.00; H -0.78 -0.78 1.22; H 0.78 0.78 1.23; Ge -1.56 1.56 1.13; Ge 1.56 -1.56 1.13; Ge -0.02 -2.69 -0.60; Ge 2.69 0.02 -0.60; Ge -2.69 -0.01 -0.60; Ge 0.01 2.69 -0.60; Ge -1.37 -1.36 -2.21; Ge 1.37 1.37 -2.21; Ge 0.00 0.00 -3.66"}}, "clean_surface": {"band_edges_on_a_Γ_centred_2x2_mesh_from_the_vacuum_eV": {"r²SCAN+rVV10": [-4.9, -3.54], "HSE06+D3(BJ)": [-5.07, -3.34]}, "the_same_at_the_k_points_of_the_adatom's_runs,_which_can_miss_the_edges": {"r²SCAN+rVV10": [-4.93, -3.54], "HSE06+D3(BJ)": [-5.11, -3.32]}}, "free_atom": {"moment_muB": {"r²SCAN+rVV10": 5.0, "rev-vdW-DF2": 5.0, "PBEsol": 5.0, "HSE06+D3(BJ)": 5.0}}, "notes_on_the_results": {"doubts": ["The search in r²SCAN+rVV10 ended with a site or path that DFT hadn't converged and that might change a barrier.", "r²SCAN+rVV10 converged on a lower saddle than the one given, which the search's last paths don't include, so it may have missed a lower route.", "The search met a structure in which the atom has gone beneath the surface, or displaced or reacted with its atoms, and which is 0.67 eV lower in r²SCAN+rVV10. So any barriers are those of a metastable adatom, and the barrier to that structure, which wasn't calculated, may be lower.", "In r²SCAN+rVV10 a path between sites that is lower than the hop leads down into a rearranged structure, on the corrected potential. It wasn't counted as a hop, so the atom may well sink or react before it hops, and no rates are given.", "At the lowest site one Ge–H bond has gone from 1.54 to 3.11 Å, with that H 1.67 Å from the adatom. So the adsorption energy includes a partial or whole reaction with the surface, and a hop may break and remake such bonds. Routes on which the atom carries that H away weren't counted, and may be far easier.", "In r²SCAN+rVV10 and HSE06+D3(BJ) the spin differs between a site and its saddle. The barrier assumes that it changes freely, and a crossing of the two states elsewhere on the path could lie higher."]}, "run_times": ["r²SCAN+rVV10 relaxation of a clean slab (80 atoms): 104 s on 16 vCPUs (AMD EPYC).", "search for sites and paths on the learned potential PET-MAD-S v1.6.0 (81 atoms): 4,766 s on 8 vCPUs (Intel Xeon).", "r²SCAN+rVV10 single points that steer the search in the DFT code, 147 runs (81 atoms): 12 to 34 s each on one H100.", "search for sites and paths on the learned potential PET-OMat-S v1.0.0, corrected to the DFT points so far, 13 runs (81 atoms): 2,416 to 6,448 s each on 16 vCPUs (AMD EPYC, Intel Xeon).", "r²SCAN+rVV10 points that settle a minimum, and its search for lower states, in the DFT code, 6 runs (81 atoms): 30 to 62 s each on one H100.", "r²SCAN+rVV10 points that settle a saddle, and its search for lower states, in the DFT code, 37 runs (81 atoms): 26 to 162 s each on one H100.", "search for sites between the caps, on the learned potential PET-MAD-S v1.6.0 (81 atoms): 160 s on 16 vCPUs (AMD EPYC).", "search for sites between the caps, on the learned potential PET-OMat-S v1.0.0 (81 atoms): 74 s on 16 vCPUs (Intel Xeon).", "r²SCAN+rVV10 single point of a clean slab, with the search for lower states, in the DFT code (80 atoms): 138 s on 16 vCPUs (AMD EPYC).", "r²SCAN+rVV10 states of a free atom in the DFT code (1 atoms): 32 s on 8 vCPUs (AMD EPYC).", "r²SCAN+rVV10 single point of a clean slab, for its band edges, in the DFT code (80 atoms): 9 s on one H200.", "rev-vdW-DF2 relaxation of a clean slab, 2 runs (80 atoms): 44 to 374 s each on 16 vCPUs (AMD EPYC 9755, Intel Xeon 6975P-C).", "rev-vdW-DF2 single point of a clean slab, with the search for lower states, in the DFT code (80 atoms): 160 s on 16 vCPUs (AMD EPYC).", "rev-vdW-DF2 states of a free atom in the DFT code (1 atoms): 25 s on 8 vCPUs (AMD EPYC).", "rev-vdW-DF2 points that settle a minimum, and its search for lower states, in the DFT code (81 atoms): 46 s on one H100.", "rev-vdW-DF2 points that settle a saddle, and its search for lower states, in the DFT code, 4 runs (81 atoms): 55 to 101 s each on one H100.", "PBEsol relaxation of a clean slab, 2 runs (80 atoms): 28 to 129 s each on 16 vCPUs (Intel Xeon).", "PBEsol single point of a clean slab, with the search for lower states, in the DFT code (80 atoms): 98 s on 16 vCPUs (Intel Xeon).", "PBEsol states of a free atom in the DFT code (1 atoms): 14 s on 8 vCPUs (AMD EPYC).", "PBEsol points that settle a minimum, and its search for lower states, in the DFT code (81 atoms): 32 s on one H100.", "PBEsol points that settle a saddle, and its search for lower states, in the DFT code, 4 runs (81 atoms): 52 to 69 s each on one H100.", "HSE06+D3(BJ) single point of a clean slab, with the search for lower states, in the DFT code (80 atoms): 1,901 s on 32 vCPUs (AMD EPYC 9755).", "HSE06+D3(BJ) states of a free atom in the DFT code (1 atoms): 29 s on 8 vCPUs (AMD EPYC).", "HSE06+D3(BJ) single point of a clean slab, for its band edges, in the DFT code (80 atoms): 112 s on 32 vCPUs (AMD EPYC 9755).", "HSE06+D3(BJ) single points, with the search for lower states, in the DFT code (81 atoms): 151 s on one H100."]}